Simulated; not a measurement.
{"formula": "Ac3Al2MoO9", "space_group": "P-3m1", "property": "orbital make-up of the electronic states", "method": {"name": "r²SCAN+U (U = 2.7 eV on Mo), with Löwdin's projections of the states", "program": "our DFT code", "known_error": "In our tests on eleven compounds of Cr to Ni, VASP's U, which acts on other orbitals than our DFT code's, gave the d states 1 to 9 points more of the valence edge, in one made the lowest empty state another band's, and moved the d states' centre up by up to 0.4 eV and the anion's p down by up to 0.6 in the five where those were compared, while another choice of orbitals often changes a share by 10 to 60% of itself."}, "notes": ["Our DFT code projects the states on free atoms' orbitals, made orthogonal by Löwdin's method, and our own script averages over energy, so counts and shares are approximate.", "A shell's centre is the mean energy of the middle 80% of its filled states, over all its element's atoms, and its marks are the means around their 10% and 90% points. Its count includes its share of the bonds, so a formally empty shell has one too.", "What a shell has below the lowest energy that is counted, as in the 2s bands of N, O and F, is left out, so its count can be short.", "Energies are from the valence-band top, and states are counted down to −12 eV. A shell may have gaps between its marks, so its centre is a mean and needn't be a level. Weight in a distant band can pull a mark far out, and the centre too.", "The U lowers the filled states of the shell that it acts on and raises the empty ones, so these figures depend on its size.", "The shares of the highest filled and the lowest empty state are means over any states that are degenerate with them. Those within 0.3 eV can differ, since a flatter band nearby can outweigh that state.", "The rest of the states lies in shells that aren't named, such as most elements' outer s, or in no orbital, as between the atoms. Most metals' empty p shells aren't projected on, so their neighbours' counts and shares take in part of that weight.", "The d shell of Ac is wide enough to take in part of the neighbours' states, so its weight in the filled states can be too high.", "The f shell of Ac is empty in the free atom, so its count is mixed in from other states, and its weight in the filled states depends much on the projection.", "The values leave out spin–orbit coupling.", "The remaining notes are on the crystal's structure and ground state.", "The gap in r²SCAN+U may be too narrow, but a U on Mo or W can also open a gap in a crystal that is really a metal.", "r²SCAN+U can choose the wrong magnetic order, or give one to a crystal that really has none."], "caution": "The crystal's structure or ground state is in some doubt; see the notes after the results.", "structure": {"cell": {"a": 5.563, "c": 6.866}, "sites": [["Al", "2d", "1/3", "2/3", 0.16], ["Ac", "1a", 0, 0, 0], ["Ac", "2d", "1/3", "2/3", 0.6725], ["Mo", "1b", 0, 0, 0.5], ["O", "3e", 0.5, 0, 0], ["O", "6i", 0.1741, 0.8259, 0.3198]], "relaxed_in": "r²SCAN+U (U = 2.7 eV on Mo)", "starting_structure": "a calculated one from the Alexandria database"}, "values": {"filled_shells": {"Al 3p": {"electrons_per_atom": 0.6, "centre_eV": -5.5, "lower_mark_eV": -6.7, "upper_mark_eV": -3.6}, "Ac 6d": {"electrons_per_atom": 1.0, "centre_eV": -4.3, "lower_mark_eV": -6.1, "upper_mark_eV": -2.5}, "Ac 5f": {"electrons_per_atom": 0.4, "centre_eV": -3.85, "lower_mark_eV": -6.6, "upper_mark_eV": -2.0}, "Mo 4d": {"electrons_per_atom": 4.0, "centre_eV": -3.11, "lower_mark_eV": -6.2, "upper_mark_eV": -0.2}, "O 2p": {"electrons_per_atom": 4.9, "centre_eV": -3.86, "lower_mark_eV": -6.2, "upper_mark_eV": -2.2}}, "shares_within_0.3_eV_of_the_valence_band_top_percent": {"Mo 4d": 54, "O 2p": 39, "Ac 6d": 3, "Ac 5f": 2, "the rest": 2}, "shares_within_0.3_eV_of_the_conduction_band_bottom_percent": {"Ac 6d": 88, "Ac 5f": 2, "O 2p": 1, "Mo 4d": 1, "the rest": 8}, "shares_of_the_highest_filled_state_percent": {"Mo 4d": 53, "O 2p": 41, "Ac 6d": 3, "Ac 5f": 1, "the rest": 2}, "shares_of_the_lowest_empty_state_percent": {"Ac 6d": 91, "Mo 4d": 1, "the rest": 8}}, "ground_state": {"method": "r²SCAN+U", "program": "our DFT code", "energy_above_hull_meV_per_atom": 26, "magnetic_order": "antiferromagnetic"}, "notes_on_the_results": {"notes": ["The remaining notes are on the crystal's structure and ground state.", "A non-collinear magnetic order, of which none was calculated, is likely to be lower."]}, "run_times": {"this_property": ["Our DFT code, r²SCAN+U single point with density of states (30 atoms, 5×5×5 k-mesh, 12×12×12 k-mesh for the density of states, spin-polarised): 17 min on 16 vCPUs (Intel Xeon)."]}}